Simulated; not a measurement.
{"formula": "CdZnSn2Sb4", "space_group": "I-4", "property": "Seebeck coefficient against doping and temperature", "of": {"carriers": "electrons"}, "method": {"name": "Boltzmann equation at a constant relaxation time, on r²SCAN's bands with spin–orbit coupling and without rVV10", "program": "The DFT code and BoltzTraP2 26.3.1", "known_error": "In our tests on six undoped semimetals at 300 K, it had the wrong sign in four, and missed the measured coefficients by 9 to 177 μV/K. In later tests with the DFT code on ScAs and WSi₂, whose bands overlap by over 1 eV, it had the right signs, and missed their small coefficients by up to 7 μV/K. In our tests on 18 doped crystals with gaps under 1 eV in r²SCAN, it missed 76 measured coefficients by 24 μV/K in the median, and nine in ten by under 100."}, "notes": ["BoltzTraP2 interpolated the bands from 233 k-points that symmetry leaves distinct, and misses further points near the edges by about 1 meV.", "The undoped values hang on the gap, and the coefficient above all on the assumption that electrons and holes have the same relaxation time.", "Each mass is that of one parabolic band with as many electrons and the same conductivity or Seebeck coefficient. Those are of the electrons alone, and count the undoped crystal's own among them.", "The values without an axis are for grains of all orientations side by side.", "While one sign of carrier conducts, the coefficient depends on how the relaxation time changes with energy, and not on its length. The second set of values has scattering in proportion to the density of states, which in doped crystals missed measurements by more, nearly always falling short, and sometimes had the wrong sign.", "Doping only moves the Fermi level in the static crystal's bands, which is crude at 10²¹ per cm³. Phonon drag and polarons are left out, and whether the crystal can be so doped or so heated isn't calculated."], "caution": "Some of these results are doubtful; see the notes after them.", "structure": {"cell": {"a": 6.395, "c": 12.79}, "sites": [["Cd", "2a", 0, 0, 0], ["Zn", "2c", 0, 0.5, 0.25], ["Sn", "2b", 0, 0, 0.5], ["Sn", "2d", 0, 0.5, 0.75], ["Sb", "8g", 0.2356, 0.2612, 0.1295]], "relaxed_in": "r²SCAN+rVV10", "starting_structure": "a calculated one from the Open Quantum Materials Database"}, "values": {"net_doping_per_cm3": [1e+18, 1e+19, 1e+20, 1e+21], "seebeck_coefficient_microvolt_per_K": {"300 K": [-136, -124, -63, null], "600 K": [-110, -176, -123, null], "900 K": [-93, -138, -170, null]}, "seebeck_coefficient_with_scattering_by_density_of_states_microvolt_per_K": {"300 K": [-9, 58, -13, null], "600 K": [-25, 10, -8, null], "900 K": [-29, -19, 0, null]}, "seebeck_coefficient_by_axis_microvolt_per_K": {"a": {"300 K": [-139, -126, -64, null], "600 K": [-118, -181, -124, null], "900 K": [-103, -146, -172, null]}, "c": {"300 K": [-131, -120, -62, null], "600 K": [-93, -166, -120, null], "900 K": [-70, -118, -163, null]}}, "conductivity_over_relaxation_time_1e18_per_ohm_m_s": {"300 K": [0.54, 2.3, 14, null], "600 K": [1.5, 2.4, 14, null], "900 K": [3.5, 4.0, 13, null]}, "conductivity_over_relaxation_time_by_axis_1e18_per_ohm_m_s": {"a": {"300 K": [0.55, 2.3, 15, null], "600 K": [1.6, 2.5, 15, null], "900 K": [3.7, 4.1, 14, null]}, "c": {"300 K": [0.51, 2.1, 12, null], "600 K": [1.4, 2.1, 12, null], "900 K": [3.2, 3.6, 11, null]}}, "undoped_seebeck_coefficient_microvolt_per_K": {"300 K": -91, "600 K": -94, "900 K": -87}, "undoped_seebeck_coefficient_with_scattering_by_density_of_states_microvolt_per_K": {"300 K": -46, "600 K": -30, "900 K": -30}, "undoped_seebeck_coefficient_by_axis_microvolt_per_K": {"a": {"300 K": -94, "600 K": -102, "900 K": -98}, "c": {"300 K": -83, "600 K": -76, "900 K": -64}}, "undoped_conductivity_over_relaxation_time_1e18_per_ohm_m_s": {"300 K": 0.38, "600 K": 1.4, "900 K": 3.5}, "undoped_conductivity_over_relaxation_time_by_axis_1e18_per_ohm_m_s": {"a": {"300 K": 0.39, "600 K": 1.5, "900 K": 3.6}, "c": {"300 K": 0.36, "600 K": 1.4, "900 K": 3.2}}, "undoped_carriers_of_each_sign_per_cm3": {"300 K": 6.6e+17, "600 K": 5e+18, "900 K": 1.5e+19}, "fermi_level_above_the_conduction_band_bottom_eV": {"300 K": [0.08, 0.15, 0.31, null], "600 K": [0.07, 0.12, 0.29, null], "900 K": [0.07, 0.09, 0.25, null]}, "conductivity_mass_in_electron_masses": {"300 K": [0.07, 0.13, 0.2, null], "600 K": [0.14, 0.15, 0.21, null], "900 K": [0.19, 0.19, 0.22, null]}, "seebeck_mass_in_electron_masses": {"300 K": [0.084, 0.22, 0.46, null], "600 K": [0.25, 0.29, 0.5, null], "900 K": [0.41, 0.43, 0.56, null]}, "highest_power_factor_over_relaxation_time_1e10_W_per_m_K2_s": {"300 K": 8.1, "600 K": 28, "900 K": 52}, "doping_at_that_power_factor_per_cm3": {"300 K": 4e+20, "600 K": 5e+20, "900 K": 5e+20}, "seebeck_coefficient_at_that_power_factor_microvolt_per_K": {"300 K": -42, "600 K": -75, "900 K": -107}, "with_a_coefficient_of_at_least_100_microvolt_per_K": {"highest_power_factor_over_relaxation_time_1e10_W_per_m_K2_s": {"300 K": 4.1, "600 K": 25}, "doping_at_that_power_factor_per_cm3": {"300 K": 2e+19, "600 K": 2e+20}, "seebeck_coefficient_at_that_power_factor_microvolt_per_K": {"300 K": -100, "600 K": -101}}, "gap_of_these_bands_eV": 0.01}, "ground_state": {"method": "r²SCAN+rVV10", "program": "dft", "energy_above_hull_meV_per_atom": 4, "magnetic_order": "none"}, "notes_on_the_results": {"notes": ["The undoped crystal's own electrons and holes change the coefficient by 10 μV/K or more up to 10¹⁸ per cm³ at 300 K, up to 10¹⁹ at 600 K and up to 10¹⁹ at 900 K, and the second set's often at heavier doping and lower temperature too. Those values hang on the gap, and on giving electrons and holes the same relaxation time. r²SCAN usually makes a gap too narrow.", "The bands have next to no gap or overlap, against a gap of 0.07 eV without spin–orbit coupling. A narrow gap or an overlap can change much with the method, and these results with it.", "Within 0.3 eV of their bottom, the conduction bands have minima at Γ (one valley) and at the zone-boundary point k = (0.5, 0.5, 0) (2 valleys, 0.12 eV higher). Here k is in the reciprocal axes of the conventional cell. Valleys with a barrier of under 15 meV between them count as one.", "A null Seebeck coefficient at one doping is where the Fermi level would lie over 0.5 eV beyond the gap, which wasn't calculated.", "The highest power factor is sought among the dopings of 10¹⁷ to 10²¹ per cm³ that give the coefficient the carriers' own sign, and leave the Fermi level within 0.5 eV of the gap. At 300 and 600 K its coefficient is under 100 μV/K in size, so the carriers' own conduction of heat would leave a poor thermoelectric.", "The remaining notes are on the crystal's structure and ground state.", "In r²SCAN+rVV10, a gap as narrow as this crystal's is often half the real one, or less."]}, "run_times": {"this_property": ["r²SCAN single point, 2 runs (8 atoms): 11 s (32 k-points) and 42 s (432 k-points) on 4 vCPUs (AMD EPYC).", "r²SCAN single point with band energies (8 atoms, 200 k-points, bands at 146 k-points): 18 s on 16 vCPUs (AMD EPYC).", "r²SCAN single point with band energies, 2 runs (8 atoms, 200 k-points): 16 s (bands at 4 k-points) and 17 s (bands at 23 k-points) on 4 vCPUs (AMD EPYC).", "r²SCAN+SOC single point with band energies, 4 runs (8 atoms, 200 k-points): from 30 s (bands at 20 k-points) to 75 s (bands at 97 k-points) on 16 vCPUs (AMD EPYC), summing to 3.5 min.", "BoltzTraP2, band interpolation and Boltzmann transport (8 atoms, 14 bands, 233 irreducible k-points): 7 s on 4 vCPUs (AMD EPYC).", "BoltzTraP2, band interpolation and search for valleys (8 atoms, 14 bands, 233 irreducible k-points): 5 s on 4 vCPUs (AMD EPYC).", "Together these used 67 vCPU-minutes."]}}